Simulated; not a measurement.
{"formula": "GdScS3", "space_group": "Pnma", "property": "relaxed structure and ground state", "method": {"name": "vdW-DF-cx", "program": "VASP 6.6.1", "in_general": "The crystal is relaxed with density functional theory in VASP, a plane-wave PAW code, using vdW-DF-cx, a nonlocal van der Waals functional, with spin. DFT starts from a learned potential's guess (PET-MAD or PET-OMat) where that lies near the starting structure, and from the starting structure too where the guess goes far. A few collinear magnetic orders are tried wherever a moment survives, and the relaxation keeps the starting symmetry unless such an order lowers it. All this is at 0 K, for perfectly ordered crystals, without zero-point energy, spin–orbit coupling or a Hubbard U. VASP gives the energies, forces and stresses, and our own optimiser moves the atoms and the cell, with the stress corrected for the finite cutoff."}, "caution": "Some of these results are doubtful; see the notes after them.", "values": {"volume_Å3_per_atom": 20.89, "density_g_per_cm3": 4.74, "formation_energy_eV_per_atom": -2.136, "band_gap_eV": 1.15, "least_direct_gap_eV": 1.18, "magnetic_order": "antiferromagnetic", "net_spin_moment_μB_per_formula_unit": 0.0, "largest_atomic_spin_moment_μB": 6.89}, "structure": {"cell": {"a": 7.036, "b": 9.404, "c": 6.314}, "sites": [["Gd", "4c", 0.105, 0.25, 0.4585], ["Sc", "4a", 0, 0, 0], ["S", "4c", 0.4579, 0.25, 0.6399], ["S", "8d", 0.1829, 0.5669, 0.6708]], "relaxed_in": "vdW-DF-cx", "starting_structure": "a measured one from the Crystallography Open Database", "before_relaxation": {"space_group": "Pnma", "cell": {"a": 7.036, "b": 9.457, "c": 6.383}, "sites": [["Gd", "4c", 0.0985, 0.25, 0.4626], ["Sc", "4a", 0, 0, 0], ["S", "4c", 0.4553, 0.25, 0.6385], ["S", "8d", 0.1849, 0.5669, 0.6752]]}}, "measured": ["Measured at an unlisted temperature: a = 7.036 Å, b = 9.457 Å and c = 6.383 Å (Jin et al., Journal of Solid State Chemistry 182, 1075, 2009; COD 1528608). The relaxed volume is 1.6% smaller. In the measured cell, the relaxed fractional coordinates put every atom within 0.06 Å of its measured place."], "notes_on_the_results": {"notes": ["Relaxed GdScS₃: space group Pnma, 20 atoms in the primitive cell, 20.89 Å³ per atom, 4.74 g/cm³", "Neighbours: Gd has 8 S (6 at 2.73 to 2.91 and 2 at 3.31 Å) [1 more S at 3.92 Å]. Sc has 6 S (2 at 2.52, 2 at 2.53 and 2 at 2.56 Å) [ScS₆ octahedron]. S1 has 2 Sc at 2.53 Å and 2 Gd at 2.73 and 2.74 Å. S2 has 2 Sc at 2.52 and 2.56 Å and 3 Gd (1 at 2.78, 1 at 2.91 and 1 at 3.31 Å). The shortest Gd–Sc distance is 3.65 Å.", "Formation energy: −2.136 eV per atom, from hcp Gd (space group P6_3/mmc, antiferromagnetic in vdW-DF-cx, unlike the real metal), hcp Sc (space group P6_3/mmc) and orthorhombic S₈ (space group Fddd).", "Magnetism: undecided, since the lowest states are too close to rank with confidence. One has a net moment of 3.5 μB per formula unit, and the results here are for another, which is antiferromagnetic, with no net moment. Spins are opposed in all of the Gd–Gd pairs at 4.39 Å and in none at 4.96 Å. The spins form alternating (001) layers, 3.2 Å apart. The pairs that S bridges at over 140° are Gd–S–Gd at 6.02 Å (150°), all opposed. The moments within atomic spheres, whose radii are about 0.4 of each atom's shortest bond and so grow with it, are Gd ±6.89 μB.", "This is the lowest state found from 13 collinear starts. On the structure relaxed from parallel spins, rougher runs with fewer k-points give the states these energies in meV per Gd, by the share of Gd–Gd pairs that are opposed: all at 4.39 Å, half at 4.96 Å, all at 5.09 Å, half at 6.02 Å and none at 6.31 Å, −1.2; this order (all at 4.39 Å, none at 4.96 Å, all at 5.09 Å, all at 6.02 Å and none at 6.31 Å), −1.1; half at 4.39 Å, half at 4.96 Å, half at 5.09 Å, half at 6.02 Å and none at 6.31 Å, −1.1; all at 4.39 Å, all at 4.96 Å, all at 5.09 Å, none at 6.02 Å and none at 6.31 Å, −1.0; parallel, 0. With the full k-points, and relaxed only where that promised a gain, this state lies 1.0 meV per Gd below parallel spins. This order promised next to none, so its structure is the one to which the parallel start relaxed. The order that is lowest in the list has no final run to set against this one, so the pattern of the opposed spins is in doubt. In the rougher runs, an opposed order at −1.0 meV per Gd has a gap in vdW-DF-cx that is 0.14 eV wider than parallel spins'. The list leaves out further states, from −0.9 up.", "Band gap (vdW-DF-cx): 1.15 eV, indirect, from Γ to the zone-boundary point k = (0.5, 0, 0.5). The least direct gap is 1.18 eV, at Γ. Here k is in the reciprocal axes of the conventional cell."], "on_the_method": {"caveats": ["This order promised next to none, so its structure is the one to which the parallel start relaxed. The order that is lowest in the list has no final run to set against this one, so the pattern of the opposed spins is in doubt."]}}, "run_times": {"this_calculation": ["VASP, vdW-DF-cx single point, 21 runs (spin-polarised): from 2.3 min (20 atoms, 18 k-points, light settings) to 15 min (40 atoms, 9 k-points, light settings) on 32 vCPUs, summing to 1.9 h.", "The learned potential PET-OMat, finite-difference Hessian to precondition DFT's relaxation (20 atoms): 12 s on 4 vCPUs (AMD EPYC).", "VASP, vdW-DF-cx relaxation (20 atoms, 18 k-points, spin-polarised, 3 steps): 6.7 min on 32 vCPUs (Intel Xeon).", "VASP, vdW-DF-cx single point with band energies (20 atoms, 72 k-points, bands at 113 k-points, spin-polarised): 22 min on 32 vCPUs (AMD EPYC).", "Together these used 77 vCPU-hours."]}}